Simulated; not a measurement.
{"fragment": "CNC(CH3)(O)NC", "formula": "C4H3N2O", "face": "Ni(111)", "about": "Part of a network of reactions for the thermal atomic layer deposition of Ni on itself. The slab was cut from the crystal at rev-vdW-DF2's lattice (a = 3.497 Å), and is 6.1 Å thick, with its lowest 50% of atoms held. It's a magnet in rev-vdW-DF2, with up to 0.7 μB on an atom, and the learned potentials that proposed its structures take no spin. In rev-vdW-DF2's tests of this slab with Cl, CO and an adatom, a finer k-mesh than the energies' moved an energy of adsorption by up to 0.01 eV (0.8%), a wider cell (where the site was the same) by 0.007 eV (0.4%), and more held layers by 0.01 eV (0.6%), where the percentages are of those energies' mean size. r²SCAN+rVV10 makes the clean slab a stronger magnet than rev-vdW-DF2 does (0.81 μB an atom against 0.65), and can stand apart on it: counted from CH₄ and H₂, it puts a C atom 0.48 eV higher, against at most 0.13 on the pure metals without spin.", "method": "Plane-wave PAW DFT. rev-vdW-DF2 made the structures and vibrations, from starts that learned potentials proposed, and r²SCAN+rVV10, optB88-vdW and RPBE are single points on those structures. optB88-vdW is close kin to rev-vdW-DF2, so their agreement shows little, and RPBE has no dispersion, so it binds large fragments too weakly. A star marks what is adsorbed. Each fragment is alone in its cell on a clean face, where a film that grows is crowded and rough. Energies are electronic, with no zero-point energy unless they say so. The slab is Ni64, with its lowest 32 atoms held, in a cell of 0.85 nm² by 25 Å, with a dipole correction. Its k-mesh is 2×2 shifted for structures and 3×3 shifted for energies, which are extrapolated from a Gaussian smearing of 0.2 eV. Each energy had a search for lower electronic states. rev-vdW-DF2's also tested for a magnet, and the other methods have spin only where it found one. Free molecules and solids were relaxed in rev-vdW-DF2 too, in cells and meshes of their own, and each method has one cutoff for them and the slab. Atoms count as bonded within 1.22 times the sum of their covalent radii plus 0.1 Å, and hollows of different stacking aren't told apart. Wavenumbers are with the slab held still, so by the reduced mass the stretch of a bond to one of its atoms is too low, by up to about half where that atom is much the lighter.", "search": "The learned potential PET-MAD relaxed 112 starts, which were made by docking it at random sites. It then tried 96 changes to the lowest. Another learned potential relaxed 144 more starts. DFT relaxed 5 of the proposed structures.", "known_errors": ["Against 9 binding energies of H, O and small molecules on Ru, Rh and Ir, derived from measurements, the mean absolute error was 0.33 eV (29% of the mean size) in rev-vdW-DF2, 0.49 (43%) in r²SCAN+rVV10, 0.33 (29%) in optB88-vdW and 0.29 (25%) in RPBE. In rev-vdW-DF2, all of them were too strong. RPBE's error is mostly that of NH₃ and two alkanes, which it binds too weakly or not at all. In rev-vdW-DF2, 7 differences between them of over 0.2 eV (0.61 on average) were 25% off, and 100% had the right sign. So rev-vdW-DF2 missed our pass mark (0.2 eV and 25%, with differences under 50% off and 85% right in sign). Trends between faces are barely tested. No measured case had a halogen, a precursor or a large ligand, or was on Mo or a compound.", "A random 75 early fragments were searched again, about three times as hard and from another seed. In rev-vdW-DF2 that found a state over 0.1 eV lower (3% of a mean formation energy) in 6 of them, by at most 0.8 eV. The larger ones among them had had about 50 to 65 starts on PET-MAD, where later ones have 112."], "first_starts_that_became_something_else_on_PET-MAD": {"CH3C(O)NC* + CN*": 40, "CH3C(O)NCCN*": 1}, "formation_energy_eV": {"reaction": "4 CH4(g) + 2 NH3(g) + H2O(g) → CNC(CH3)(O)NC* + 10.5 H2(g)", "rev-vdW-DF2": 6.29, "r²SCAN+rVV10": 7.06, "optB88-vdW": 6.15, "RPBE": 8.47, "range": "2.32 eV, 33% of their mean size (0.91 eV without RPBE)", "signs": "agree"}, "in_rev-vdW-DF2": {"bonded": "C to 3 Ni (×2); O to 1 Ni", "bonds_to_the_slab_Å": {"C1–Ni(s)": [1.87, 1.98, 1.99], "O8–Ni(s)": [1.88], "C10–Ni(s)": [1.86, 1.99, 1.99]}, "own_bonds_Å": {"C1–N2": 1.24, "N2–C3": 1.53, "C3–C4": 1.51, "C3–O8": 1.35, "C3–N9": 1.53, "N9–C10": 1.24}, "bader_charge_e": -1.16, "bader_charges_e": {"C1": 0.4, "N2": -1.1, "C3": 1.13, "C4": 0.06, "O8": -1.03, "N9": -1.1, "C10": 0.4}, "work_function_eV": {"clean": 5.33, "with_it": 5.35}, "d_band_centre_of_the_bonded_atoms_when_clean_eV": -1.46, "moment_of_the_cell_μB": {"clean": 41.45, "with_it": 39.57}, "largest_move_of_a_slab_atom_Å": 0.17, "wavenumbers_cm-1": "118 132 143 199 204 243 268 301 310 315 360 440 467 510 519 567 574 647 880 1037 1046 1195 1356 1427 1429 1627 1686 2976 3056 3061", "poses_and_their_eV_above_it_on_the_structures_mesh": [["C to 3 Ni (×2); O to 1 Ni", 0.0], ["C to 3 Ni (×2); O to 3 Ni", 0.1], ["C to 3 Ni (×2); O to 3 Ni", 0.11], ["C to 3 Ni (×2); N to 1 Ni; O to 2 Ni", 0.15], ["C to 3 Ni (×2); O to 2 Ni; N to 1 Ni", 0.17]], "structure_Å": "C1 0.00 0.00 1.34; N2 0.05 -0.50 2.47; C3 -0.57 -1.86 2.79; C4 -0.40 -2.14 4.27; H5 0.67 -2.20 4.50; H6 -0.87 -1.34 4.86; H7 -0.88 -3.10 4.50; O8 -0.01 -2.83 2.03; N9 -2.06 -1.71 2.47; C10 -2.47 -1.42 1.35; Ni(s) -1.24 -0.69 -0.05; Ni(s) 1.28 -0.72 0.02; Ni(s) 0.02 1.41 0.12; Ni(s) 0.04 -2.90 0.16; Ni(s) -2.48 -2.90 0.03; Ni(s) -3.69 -0.73 0.12"}, "run_times": ["a search for a fragment's poses with the learned potential PET-MAD (74 atoms): 1,114 s on 16 vCPUs (Intel Xeon).", "relaxations with a learned potential, and not DFT (74 atoms): 23 s on one shared H100.", "rev-vdW-DF2 relaxation of a slab, 6 runs (64 to 74 atoms): 78 to 878 s each on 16 vCPUs (AMD EPYC, Intel Xeon).", "rev-vdW-DF2 single point on a slab, with a search for lower electronic states, 3 runs (64 to 74 atoms): 123 to 237 s each on 16 vCPUs (AMD EPYC, Intel Xeon).", "r²SCAN+rVV10 single point on a slab, with a search for lower electronic states, 2 runs (64 to 74 atoms): 859 to 931 s each on 16 vCPUs (AMD EPYC).", "optB88-vdW single point on a slab, with a search for lower electronic states, 2 runs (64 to 74 atoms): 463 to 697 s each on 16 vCPUs (Intel Xeon).", "RPBE single point on a slab, with a search for lower electronic states, 2 runs (64 to 74 atoms): 147 to 187 s each on 16 vCPUs (AMD EPYC, Intel Xeon).", "rev-vdW-DF2 force constants of an adsorbate by finite differences in the DFT code, 2 runs (74 atoms): 1,208 to 3,649 s each on 16 vCPUs (Intel Xeon)."]}